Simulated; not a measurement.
{"series": "Core levels after adsorption of trimethylsilyl compounds, Me3SiX, on bare β-Si₃N₄(0001)", "what_changes": "the group X", "about": "These values are gathered from the members' own records, and the series may have further members that aren't given here. A pair of members is compared in the methods that have both. The methods disagree on it if two put it in opposite orders, each by more than any stated margin, and it's otherwise too close to tell if one is within that margin. Signs are counted likewise. A percentage is null where the mean size is within the margin. Agreement between methods doesn't show that they're right.", "quantities": [{"quantity": "Si 2p3/2 binding energy from the clean face's vacuum level, in eV", "methods_and_checks": ["Plane-wave PAW DFT in VASP 6.6.1, as the difference of total energies with and without a core hole, corrected on a surface for the hole's periodic images. Each functional takes the same structure, which r²SCAN+rVV10 in our DFT code relaxed, mostly from a learned potential's proposal. Each element's binding energies are tied to one measured line, so the functionals' agreement on their size shows little, and it's their changes between members that test them. The runs have a frozen core, and on our test molecules r²SCAN's 2p shifts of Al, Si, P and S were on average 6 to 7% larger than all-electron PySCF's, by up to 0.6 eV, and some metals' were off by as large a share or more. A small shift whose initial- and final-state parts nearly cancel can be off by a larger one. A member with unlike atoms of an element gives the sort that its note names. Unless the quantity names an element, that atom can be of another element from one member to the next, as the one that binds comes first. Outside metals each face has its own zero, its vacuum level, so a change of binding energy between faces includes that of their potentials, and spectra wouldn't show it as it stands. Members can differ in their site and coverage, and their own records have the known errors."], "members": [{"member": "SiHMe3", "note": "2p3/2 of Si in SiHMe3, bonded to H and 3 C; its sort is unchecked against measurements", "r²SCAN": 106.86, "HSE06": 106.95, "PBEsol": 106.79}, {"member": "SiMe4", "note": "2p3/2 of Si in SiMe4, bonded to 4 C; its sort is unchecked against measurements", "r²SCAN": 106.66, "HSE06": 106.7, "PBEsol": 106.63}, {"member": "SiMe3Cl", "note": "2p3/2 of Si in SiMe3Cl, bonded to 3 C and Cl; its sort is unchecked against measurements", "r²SCAN": 107.45, "HSE06": 107.53, "PBEsol": 107.37}, {"member": "SiMe3(NMe2)", "note": "2p3/2 of Si in SiMe3(NMe2), bonded to 3 C and N; its sort is unchecked against measurements", "r²SCAN": 107.01, "HSE06": 107.05, "PBEsol": 106.97}, {"member": "SiMe3(NHSiMe3)", "note": "2p3/2 of Si in SiMe3(NHSiMe3), bonded to 3 C and N; the mean of 1 at 106.91 and 1 at 107.29 in r²SCAN; its sort is unchecked against measurements", "r²SCAN": 107.1, "HSE06": 107.12, "PBEsol": 107.04}], "agreement": {"margin": 0.1, "all methods": {"on_each_member's_sign": {"agree": 5, "disagree": 0}, "on_each_pair's_order": {"agree": 8, "disagree": 0, "too_close_to_tell": 2}}, "HSE06 against r²SCAN": {"on_each_member's_sign": {"agree": 5, "disagree": 0}, "on_each_pair's_order": {"agree": 8, "disagree": 0, "too_close_to_tell": 2}, "mean_difference": 0.054, "mean_absolute_difference_as_percent_of_the_mean_size": 0.1, "mean_absolute_difference_in_changes_between_members_as_percent_of_their_mean_size": 9.9}, "PBEsol against r²SCAN": {"on_each_member's_sign": {"agree": 5, "disagree": 0}, "on_each_pair's_order": {"agree": 9, "disagree": 0, "too_close_to_tell": 1}, "mean_difference": -0.056, "mean_absolute_difference_as_percent_of_the_mean_size": 0.1, "mean_absolute_difference_in_changes_between_members_as_percent_of_their_mean_size": 7.1}}}, {"quantity": "shift of the named atom's line from the free molecule's, in eV", "methods_and_checks": ["Plane-wave PAW DFT in VASP 6.6.1, as the difference of total energies with and without a core hole, corrected on a surface for the hole's periodic images. Each functional takes the same structure, which r²SCAN+rVV10 in our DFT code relaxed, mostly from a learned potential's proposal. Each element's binding energies are tied to one measured line, so the functionals' agreement on their size shows little, and it's their changes between members that test them. The runs have a frozen core, and on our test molecules r²SCAN's 2p shifts of Al, Si, P and S were on average 6 to 7% larger than all-electron PySCF's, by up to 0.6 eV, and some metals' were off by as large a share or more. A small shift whose initial- and final-state parts nearly cancel can be off by a larger one. A member with unlike atoms of an element gives the sort that its note names. Unless the quantity names an element, that atom can be of another element from one member to the next, as the one that binds comes first. Outside metals each face has its own zero, its vacuum level, so a change of binding energy between faces includes that of their potentials, and spectra wouldn't show it as it stands. Members can differ in their site and coverage, and their own records have the known errors."], "members": [{"member": "SiHMe3", "note": "2p3/2 of Si in SiHMe3, bonded to H and 3 C; counted from free SiHMe3's Si bonded to H and 3 C; its sort is unchecked against measurements", "r²SCAN": 0.89, "HSE06": 0.97, "PBEsol": 0.8}, {"member": "SiMe4", "note": "2p3/2 of Si in SiMe4, bonded to 4 C; counted from free SiMe4's Si bonded to 4 C; its sort is unchecked against measurements", "r²SCAN": 0.96, "HSE06": 0.98, "PBEsol": 0.89}, {"member": "SiMe3Cl", "note": "2p3/2 of Si in SiMe3Cl, bonded to 3 C and Cl; counted from free SiMe3Cl's Si bonded to 3 C and Cl; its sort is unchecked against measurements", "r²SCAN": 0.54, "HSE06": 0.58, "PBEsol": 0.47}, {"member": "SiMe3(NMe2)", "note": "2p3/2 of Si in SiMe3(NMe2), bonded to 3 C and N; counted from free SiMe3(NMe2)'s Si bonded to N and 3 C; its sort is unchecked against measurements", "r²SCAN": 1.16, "HSE06": 1.17, "PBEsol": 1.11}, {"member": "SiMe3(NHSiMe3)", "note": "2p3/2 of Si in SiMe3(NHSiMe3), bonded to 3 C and N; the mean of 1 at 1.01 and 1 at 1.40 in r²SCAN; counted from free SiMe3(NHSiMe3)'s Si bonded to N and 3 C; its sort is unchecked against measurements", "r²SCAN": 1.21, "HSE06": 1.21, "PBEsol": 1.16}], "agreement": {"margin": 0.1, "all methods": {"on_each_member's_sign": {"agree": 5, "disagree": 0}, "on_each_pair's_order": {"agree": 8, "disagree": 0, "too_close_to_tell": 2}}, "HSE06 against r²SCAN": {"on_each_member's_sign": {"agree": 5, "disagree": 0}, "on_each_pair's_order": {"agree": 8, "disagree": 0, "too_close_to_tell": 2}, "mean_difference": 0.03, "mean_absolute_difference_as_percent_of_the_mean_size": 3.2, "mean_absolute_difference_in_changes_between_members_as_percent_of_their_mean_size": 11.8}, "PBEsol against r²SCAN": {"on_each_member's_sign": {"agree": 5, "disagree": 0}, "on_each_pair's_order": {"agree": 8, "disagree": 0, "too_close_to_tell": 2}, "mean_difference": -0.066, "mean_absolute_difference_as_percent_of_the_mean_size": 6.9, "mean_absolute_difference_in_changes_between_members_as_percent_of_their_mean_size": 6.2}}}, {"quantity": "C 1s binding energy from the clean face's vacuum level, in eV", "methods_and_checks": ["Plane-wave PAW DFT in VASP 6.6.1, as the difference of total energies with and without a core hole, corrected on a surface for the hole's periodic images. Each functional takes the same structure, which r²SCAN+rVV10 in our DFT code relaxed, mostly from a learned potential's proposal. Each element's binding energies are tied to one measured line, so the functionals' agreement on their size shows little, and it's their changes between members that test them. The runs have a frozen core, and on our test molecules r²SCAN's 2p shifts of Al, Si, P and S were on average 6 to 7% larger than all-electron PySCF's, by up to 0.6 eV, and some metals' were off by as large a share or more. A small shift whose initial- and final-state parts nearly cancel can be off by a larger one. A member with unlike atoms of an element gives the sort that its note names. Unless the quantity names an element, that atom can be of another element from one member to the next, as the one that binds comes first. Outside metals each face has its own zero, its vacuum level, so a change of binding energy between faces includes that of their potentials, and spectra wouldn't show it as it stands. Members can differ in their site and coverage, and their own records have the known errors."], "members": [{"member": "SiHMe3", "note": "1s of C in SiHMe3, bonded to 3 H and Si; its sort is unchecked against measurements", "r²SCAN": 290.1, "HSE06": 290.13, "PBEsol": 290.11}, {"member": "SiMe4", "note": "1s of C in SiMe4, bonded to 3 H and Si, and to Si of the surface; its sort is unchecked against measurements", "r²SCAN": 290.36, "HSE06": 290.37, "PBEsol": 290.4}, {"member": "SiMe3Cl", "note": "1s of C in SiMe3Cl, bonded to 3 H and Si; its sort is unchecked against measurements", "r²SCAN": 290.13, "HSE06": 290.17, "PBEsol": 290.14}, {"member": "SiMe3(NMe2)", "note": "1s of C in SiMe3(NMe2), bonded to 3 H and N; the mean of 1 at 290.97 and 1 at 291.41 in r²SCAN; its sort is unchecked against measurements", "r²SCAN": 291.19, "HSE06": 291.21, "PBEsol": 291.14}, {"member": "SiMe3(NHSiMe3)", "note": "1s of C in SiMe3(NHSiMe3), bonded to 3 H and Si; the mean of 1 at 289.55 and 5 at 290.25 in r²SCAN; its sort is unchecked against measurements", "r²SCAN": 290.14, "HSE06": 290.14, "PBEsol": 290.15}], "agreement": {"margin": 0.1, "all methods": {"on_each_member's_sign": {"agree": 5, "disagree": 0}, "on_each_pair's_order": {"agree": 7, "disagree": 0, "too_close_to_tell": 3}}, "HSE06 against r²SCAN": {"on_each_member's_sign": {"agree": 5, "disagree": 0}, "on_each_pair's_order": {"agree": 7, "disagree": 0, "too_close_to_tell": 3}, "mean_difference": 0.02, "mean_absolute_difference_as_percent_of_the_mean_size": 0.0, "mean_absolute_difference_in_changes_between_members_as_percent_of_their_mean_size": 4.1}, "PBEsol against r²SCAN": {"on_each_member's_sign": {"agree": 5, "disagree": 0}, "on_each_pair's_order": {"agree": 7, "disagree": 0, "too_close_to_tell": 3}, "mean_difference": 0.004, "mean_absolute_difference_as_percent_of_the_mean_size": 0.0, "mean_absolute_difference_in_changes_between_members_as_percent_of_their_mean_size": 7.5}}}, {"quantity": "shift from the substrate's own line, of a surface atom that the species has changed, in eV", "methods_and_checks": ["Plane-wave PAW DFT in VASP 6.6.1, as the difference of total energies with and without a core hole, corrected on a surface for the hole's periodic images. Each functional takes the same structure, which r²SCAN+rVV10 in our DFT code relaxed, mostly from a learned potential's proposal. Each element's binding energies are tied to one measured line, so the functionals' agreement on their size shows little, and it's their changes between members that test them. The runs have a frozen core, and on our test molecules r²SCAN's 2p shifts of Al, Si, P and S were on average 6 to 7% larger than all-electron PySCF's, by up to 0.6 eV, and some metals' were off by as large a share or more. A small shift whose initial- and final-state parts nearly cancel can be off by a larger one. A member with unlike atoms of an element gives the sort that its note names. Unless the quantity names an element, that atom can be of another element from one member to the next, as the one that binds comes first. Outside metals each face has its own zero, its vacuum level, so a change of binding energy between faces includes that of their potentials, and spectra wouldn't show it as it stands. Members can differ in their site and coverage, and their own records have the known errors."], "members": [{"member": "SiHMe3", "note": "2p3/2 of surface Si bonded to H and 3 N; its sort is unchecked against measurements", "r²SCAN": 0.07, "HSE06": 0.14, "PBEsol": 0.06}, {"member": "SiMe4", "note": "2p3/2 of surface Si bonded to 3 N, and to C of the species; its sort is unchecked against measurements", "r²SCAN": 0.02, "HSE06": 0.07, "PBEsol": 0.02}, {"member": "SiMe3Cl", "note": "2p3/2 of surface Si bonded to 3 N, and to Cl of the species; its sort is unchecked against measurements", "r²SCAN": 0.45, "HSE06": 0.52, "PBEsol": 0.42}, {"member": "SiMe3(NMe2)", "note": "2p3/2 of surface Si bonded to 3 N, and to N of the species; its sort is unchecked against measurements", "r²SCAN": 0.1, "HSE06": 0.15, "PBEsol": 0.1}, {"member": "SiMe3(NHSiMe3)", "note": "2p3/2 of surface Si bonded to 3 N, and to N of the species; its sort is unchecked against measurements", "r²SCAN": 0.2, "HSE06": 0.24, "PBEsol": 0.19}], "agreement": {"margin": 0.1, "all methods": {"on_each_member's_sign": {"agree": 2, "disagree": 0, "too_close_to_tell": 3}, "on_each_pair's_order": {"agree": 5, "disagree": 0, "too_close_to_tell": 5}}, "HSE06 against r²SCAN": {"on_each_member's_sign": {"agree": 2, "disagree": 0, "too_close_to_tell": 3}, "on_each_pair's_order": {"agree": 5, "disagree": 0, "too_close_to_tell": 5}, "mean_difference": 0.056, "mean_absolute_difference_as_percent_of_the_mean_size": 33.3, "mean_absolute_difference_in_changes_between_members_as_percent_of_their_mean_size": 8.1}, "PBEsol against r²SCAN": {"on_each_member's_sign": {"agree": 2, "disagree": 0, "too_close_to_tell": 3}, "on_each_pair's_order": {"agree": 6, "disagree": 0, "too_close_to_tell": 4}, "mean_difference": -0.01, "mean_absolute_difference_as_percent_of_the_mean_size": 6.0, "mean_absolute_difference_in_changes_between_members_as_percent_of_their_mean_size": 7.1}}}, {"quantity": "N 1s binding energy from the clean face's vacuum level, in eV", "methods_and_checks": ["Plane-wave PAW DFT in VASP 6.6.1, as the difference of total energies with and without a core hole, corrected on a surface for the hole's periodic images. Each functional takes the same structure, which r²SCAN+rVV10 in our DFT code relaxed, mostly from a learned potential's proposal. Each element's binding energies are tied to one measured line, so the functionals' agreement on their size shows little, and it's their changes between members that test them. The runs have a frozen core, and on our test molecules r²SCAN's 2p shifts of Al, Si, P and S were on average 6 to 7% larger than all-electron PySCF's, by up to 0.6 eV, and some metals' were off by as large a share or more. A small shift whose initial- and final-state parts nearly cancel can be off by a larger one. A member with unlike atoms of an element gives the sort that its note names. Unless the quantity names an element, that atom can be of another element from one member to the next, as the one that binds comes first. Outside metals each face has its own zero, its vacuum level, so a change of binding energy between faces includes that of their potentials, and spectra wouldn't show it as it stands. Members can differ in their site and coverage, and their own records have the known errors."], "members": [{"member": "SiMe3(NMe2)", "note": "1s of N in SiMe3(NMe2), bonded to 2 C and Si, and to Si of the surface; its sort is unchecked against measurements", "r²SCAN": 405.76, "HSE06": 405.82, "PBEsol": 405.86}, {"member": "SiMe3(NHSiMe3)", "note": "1s of N in SiMe3(NHSiMe3), bonded to H and 2 Si, and to Si of the surface; its sort is unchecked against measurements", "r²SCAN": 405.19, "HSE06": 405.23, "PBEsol": 405.19}], "agreement": {"margin": 0.1, "all methods": {"on_each_member's_sign": {"agree": 2, "disagree": 0}, "on_each_pair's_order": {"agree": 1, "disagree": 0}}, "HSE06 against r²SCAN": {"on_each_member's_sign": {"agree": 2, "disagree": 0}, "on_each_pair's_order": {"agree": 1, "disagree": 0}, "mean_difference": 0.05, "mean_absolute_difference_as_percent_of_the_mean_size": 0.0, "mean_absolute_difference_in_changes_between_members_as_percent_of_their_mean_size": 3.5}, "PBEsol against r²SCAN": {"on_each_member's_sign": {"agree": 2, "disagree": 0}, "on_each_pair's_order": {"agree": 1, "disagree": 0}, "mean_difference": 0.05, "mean_absolute_difference_as_percent_of_the_mean_size": 0.0, "mean_absolute_difference_in_changes_between_members_as_percent_of_their_mean_size": 17.5}}}]}